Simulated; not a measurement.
{"formula": "BaCuP2O7", "space_group": "P-1", "property": "relaxed structure and formation energy", "method": {"name": "r²SCAN", "program": "dft", "known_error": "On oxides and halides in our tests, it missed measured formation enthalpies by 0.07 eV per atom and volumes by 1% on average. Its competing phases and elements may have used any of our builds. Put on one zero, their energies agreed within 0.13 meV per atom in nine of ten, but about one magnetic run in fifty ended in another state."}, "notes": ["A learned potential took the relaxation's first steps, and DFT finished it. No distortion of lower symmetry was looked for, except any that an order of spins or orbitals brings, so the crystal may be unstable against one.", "The hull is built from a list of measured and predicted phases of these elements, in the same method. Most of those were relaxed by a learned potential and then loosely by DFT, which in a few left the potential's cell as it was.", "In our tests the cohesive energies of 22 transition metals missed by 0.4 eV per atom on average, and a compound carries its elements' errors in proportion.", "A label such as P1 counts that element's sites, in the structure's order.", "The formation energy is relative to bcc Ba, fcc Cu, black P (measured enthalpies usually start from red P or else from white P, which lies higher) and O₂ molecules.", "Our list of phases has no other structure of this formula, so none was compared.", "Its gap is called direct or indirect in the zone of the magnetic cell, which is twice as large as the crystal's primitive cell and folds its bands.", "r²SCAN can choose the wrong magnetic order, or give one to a crystal that really has none."], "caution": "Some of these results are doubtful; see the notes after them.", "values": {"formation_energy_eV_per_atom": -2.443, "energy_above_hull_meV_per_atom": 0, "cohesive_energy_eV_per_atom": 5.41, "band_gap_eV": 1.83, "gap_is_direct": false, "least_direct_gap_eV": 1.85, "density_g_per_cm3": 4.36, "volume_Å3_per_atom": 12.97, "magnetic_order": "antiferromagnetic", "kind_of_order_is_decided_in_this_method": true, "net_moment_μB_per_formula_unit": 0.0, "dimensions_of_bonding": 3, "is_polar": false, "nearest_neighbours_Å": {"P–O": 1.49, "Cu–O": 1.94, "Ba–O": 2.7}, "neighbours": {"Ba": "10 O at 2.70 to 3.17 Å [2 more O at 3.67 to 3.69 Å]", "Cu": "5 O (4 at 1.94 to 2.00 and 1 at 2.34 Å) [CuO₅ square pyramid]", "P1 and P2": "4 O at 1.49 to 1.62 Å", "O1 and O2": "1 P at 1.53 Å, 1 Cu at 1.94 to 1.96 Å (P–O–Cu 127 to 128°) and 1 Ba at 2.77 to 2.97 Å", "O3": "1 P at 1.49 Å and 2 Ba at 2.70 and 3.17 Å", "O4": "2 P at 1.61 and 1.62 Å (122° apart)", "O5": "1 P at 1.51 Å and 3 Ba (1 at 2.80, 1 at 2.82 and 1 at 2.87 Å)", "O6": "1 P at 1.54 Å, 1 Cu at 1.98 Å (P–O–Cu 123°) and 2 Ba at 2.82 and 3.01 Å", "O7": "1 P at 1.55 Å, 2 Cu at 2.00 and 2.34 Å and 1 Ba at 2.88 Å"}, "shortest_distances_of_other_pairs_Å": {"Cu–Cu": 3.34, "Ba–P": 3.44, "Ba–Cu": 3.85}, "lowest_mixture_of_other_formulas": [{"formula": "Ba2P2O7", "space_group": "Pnma", "share_of_atoms": 0.5, "formation_energy_eV_per_atom": -3.018, "structure_is_from": "the Materials Project"}, {"formula": "Cu2P2O7", "space_group": "C2/c", "share_of_atoms": 0.5, "formation_energy_eV_per_atom": -1.811, "structure_is_from": "the Materials Project"}], "energy_above_that_mixture_meV_per_atom": -28}, "measured": ["Measured at an unlisted temperature: a = 5.231 Å, b = 7.353 Å, c = 7.578 Å, α = 77.00°, β = 90.83° and γ = 84.42° (Acta Crystallographica C 47, 2294, 1991; COD 2020368). The relaxed volume is 1.0% larger. In the measured cell, the relaxed fractional coordinates put every atom within 0.06 Å of its measured place.", "The measured Néel temperature is about 0.8 K, by nuclear magnetic resonance, on a polycrystal (Nath et al., arXiv:cond-mat/0408530, 2004).", "Measured: volume 12.84 Å³/atom (diffraction)."], "structure": {"cell": {"a": 5.225, "b": 7.424, "c": 7.598, "alpha": 76.93, "beta": 91.38, "gamma": 84.25}, "sites": [["Ba", "2i", 0.3056, 0.2764, 0.0732], ["Cu", "2i", 0.3197, 0.1442, 0.5982], ["P", "2i", 0.2115, 0.6885, 0.5981], ["P", "2i", 0.1894, 0.7661, 0.217], ["O", "2i", -0.0719, 0.8811, 0.2111], ["O", "2i", -0.0632, 0.781, 0.6012], ["O", "2i", 0.2818, 0.5234, 0.75], ["O", "2i", 0.2261, 0.6205, 0.4103], ["O", "2i", 0.2015, 0.6563, 0.0726], ["O", "2i", 0.4128, 0.888, 0.2051], ["O", "2i", 0.4091, 0.8325, 0.5837]], "relaxed_in": "r²SCAN", "before_relaxation": {"source": "a calculated one from the Open Quantum Materials Database", "space_group": "P-1", "cell": {"a": 5.221, "b": 7.221, "c": 7.54, "alpha": 75.75, "beta": 89.37, "gamma": 88.02}, "sites": [["Ba", "2i", 0.2463, 0.262, 0.0848], ["Cu", "2i", 0.2572, 0.1605, 0.6043], ["P", "2i", 0.2455, 0.6674, 0.5925], ["P", "2i", 0.2481, 0.763, 0.2071], ["O", "2i", 0.0018, 0.8901, 0.1996], ["O", "2i", 0.0038, 0.7988, 0.5843], ["O", "2i", 0.2388, 0.4874, 0.7417], ["O", "2i", 0.2528, 0.6041, 0.3993], ["O", "2i", 0.258, 0.6581, 0.0559], ["O", "2i", 0.4814, 0.891, 0.2032], ["O", "2i", 0.4852, 0.7879, 0.5916]]}}, "notes_on_the_results": {"notes": ["The crystal's relaxation moved far from the starting structure.", "Through its 10 O, Ba shares a face with 1 Ba, edges with 2 Ba, 3 Cu and 3 P, and corners with 2 Ba and 4 P. Through its 5 O, Cu shares edges with 3 Ba and 1 Cu, and corners with 5 P. Through its 4 O, P1 shares an edge with 1 Ba, and corners with 2 Ba, 3 Cu and 1 P (P–O–P 122°). Through its 4 O, P2 shares edges with 2 Ba, and corners with 2 Ba, 2 Cu and 1 P (P–O–P 122°).", "The relaxed crystal is itself among the listed phases, one from the Materials Project, and the Materials Project or the COD lists a sample in its space group.", "Without a U, the gap in r²SCAN of a compound with moments on an open d shell can be several times too narrow."]}, "run_times": {"relaxation_and_ground_state": ["The learned potential PET-MAD, first guess at the structure, which DFT may not use (22 atoms): 23 s on 4 vCPUs (AMD EPYC).", "r²SCAN single point, 25 runs (spin-polarised): from 7 s (22 atoms, 36 k-points, light settings) to 42 s (22 atoms, 140 k-points) on 16 vCPUs, summing to 6.6 min.", "r²SCAN single point (22 atoms, 36 k-points, light settings): 24 s on 4 vCPUs (AMD EPYC).", "r²SCAN relaxation (22 atoms, 36 k-points, spin-polarised, 11 steps): 34 s on 16 vCPUs (AMD EPYC).", "r²SCAN single point with band energies, 2 runs (44 atoms, 72 k-points, spin-polarised): 87 s (bands at 59 k-points) and 1.8 min (bands at 78 k-points) on 16 vCPUs (AMD EPYC).", "Together these used 2.8 vCPU-hours."]}}